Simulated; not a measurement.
{"series": "Gases through graphene with a six-atom hole (one ring)", "what_changes": "the gas", "about": "These values are gathered from the members' own records, and the series may have further members that aren't given here. A pair of members is compared in the methods that have both. The methods disagree on it if two put it in opposite orders, each by more than any stated margin, and it's otherwise too close to tell if one is within that margin. Signs are counted likewise. A percentage is null where the mean size is within the margin. Agreement between methods doesn't show that they're right.", "quantities": [{"quantity": "the highest saddle on the lowest way through that was found, over the free gas and the empty sheet (negative where it's no barrier to a molecule that comes from the gas), in eV", "methods_and_checks": ["Plane-wave PAW DFT in VASP 6.6.1, on a neutral, free-standing sheet. r²SCAN+rVV10 (in TaS₂ and NbS₂, rev-vdW-DF2) relaxed the minima and paths, which the learned potential PET-MAD-S 1.6 proposed, and the other functionals are single points at its structures. Energies are static, with no zero-point terms. This kind missed four of its five marks against measurements, in r²SCAN+rVV10, one of them only for want of two rates. The barriers out of bilayer silica's cage for Ar, Kr and Xe are 1% under, 11% over and 22% over those that we infer from release temperatures on Ru (Zhong et al., Adv. Funct. Mater. 29, 1806583), so their rise from Ar to Xe is 57% too steep. Ten wells on graphene are 19% deeper in all than values scaled from graphite's, and neon's twice as deep. Three wells' heights are within 4%. Of twelve measured limits on rates through perfect sheets, ten are met, and for two we have no rate. We found no measured barrier for a known vacancy, boundary or hole, so those are unchecked. The search can miss a lower path or minimum. Eight random cases were searched again, harder and from another seed: seven gave the same within 2 meV, and one a top 16% higher. In cells 1.8 times as large, three cases on graphene and h-BN had tops and wells within 7%. The other functionals are at the main one's lattice constant, so part of their spread is strain. In graphene and h-BN, RPBE gains about 0.8 eV for each Å by which the sheet's bonds lengthen in all, which can be most of a low barrier, and rev-vdW-DF2 a third of that. On the chalcogenides that turns the relaxations' noise into up to 0.01 eV, or all of helium's well. "], "members": [{"member": "H₂", "note": "There is no barrier to give, as the learned potential found no way on which the gas came through whole and left the sheet's atoms in their places. DFT didn't test that. The search met a minimum in which the gas has broken, 5.14 eV under the free gas in r²SCAN+rVV10, which includes any change in the sheet's own form. The barrier to that wasn't calculated."}, {"member": "He", "r²SCAN+rVV10": 0.11, "HSE06+D3(BJ)": 0.07, "rev-vdW-DF2": 0.137, "RPBE+D3(0)": 0.115}, {"member": "CH₄", "note": "There is no barrier to give, as the learned potential found no way on which the gas came through whole and left the sheet's atoms in their places. DFT didn't test that. The search met a minimum in which the gas has broken, 8.18 eV under the free gas in r²SCAN+rVV10, which includes any change in the sheet's own form. The barrier to that wasn't calculated."}, {"member": "NH₃", "note": "There is no barrier to give, as the learned potential found no way on which the gas came through whole and left the sheet's atoms in their places. DFT didn't test that. The search met a minimum in which the gas has broken, 7.82 eV under the free gas in r²SCAN+rVV10, which includes any change in the sheet's own form. The barrier to that wasn't calculated."}, {"member": "H₂O", "note": "There is no barrier to give, as the learned potential found no way on which the gas came through whole and left the sheet's atoms in their places. DFT didn't test that. The search met a minimum in which the gas has broken, 6.91 eV under the free gas in r²SCAN+rVV10, which includes any change in the sheet's own form. The barrier to that wasn't calculated."}, {"member": "HF", "note": "There is no barrier to give, as the learned potential found no way on which the gas came through whole and left the sheet's atoms in their places. DFT didn't test that. The search met a minimum in which the gas has broken, 4.06 eV under the free gas in r²SCAN+rVV10, which includes any change in the sheet's own form. The barrier to that wasn't calculated."}, {"member": "Ne", "r²SCAN+rVV10": 0.068, "HSE06+D3(BJ)": 0.109, "rev-vdW-DF2": 0.158, "RPBE+D3(0)": 0.173}, {"member": "CO", "note": "There is no barrier to give, as no path gave a reliable top. On the quicker settings the roughly relaxed images of one rise to about +0.14 eV from the free gas, though they may have skipped a higher point, or lie over a lower way. The search met a minimum in which the gas has broken, 4.29 eV under the free gas in r²SCAN+rVV10, which includes any change in the sheet's own form. The barrier to that wasn't calculated."}, {"member": "N₂", "note": "The gas bonds to the opening on its way, so it may stay there, and block it or react further, instead of passing. The search met a minimum in which the gas has bonded to the sheet, 3.31 eV under the free gas in r²SCAN+rVV10, which includes any change in the sheet's own form. Another proposed path gave no reliable top, and could be lower.", "r²SCAN+rVV10": 0.38, "HSE06+D3(BJ)": 0.49, "rev-vdW-DF2": 0.26, "RPBE+D3(0)": 0.41}, {"member": "NO", "note": "In r²SCAN+rVV10 the path's images show no hump of over 0.02 eV, so no saddle was climbed. The gas bonds to the opening on its way, so it may stay there, and block it or react further, instead of passing. The search met a minimum in which the gas has broken, 7.61 eV under the free gas in r²SCAN+rVV10, which includes any change in the sheet's own form. The barrier to that wasn't calculated. 1 of the proposed minima didn't relax in DFT, and could be lower."}, {"member": "O₂", "note": "There is no barrier to give, as the learned potential found no way on which the gas came through whole and left the sheet's atoms in their places. DFT didn't test that. The search met a minimum in which the gas has broken, 8.92 eV under the free gas in r²SCAN+rVV10, which includes any change in the sheet's own form. The barrier to that wasn't calculated. 1 of the proposed minima didn't relax in DFT, and could be lower."}, {"member": "H₂S", "note": "There is no barrier to give, as the learned potential found no way on which the gas came through whole and left the sheet's atoms in their places. DFT didn't test that. The search met a minimum in which the gas has broken, 9.22 eV under the free gas in r²SCAN+rVV10, which includes any change in the sheet's own form. The barrier to that wasn't calculated."}, {"member": "HCl", "note": "There is no barrier to give, as the learned potential found no way on which the gas came through whole and left the sheet's atoms in their places. DFT didn't test that. The search met a minimum in which the gas has broken, 4.17 eV under the free gas in r²SCAN+rVV10, which includes any change in the sheet's own form. The barrier to that wasn't calculated. 1 of the proposed minima didn't relax in DFT, and could be lower."}, {"member": "Ar", "note": "At the top the sheet's bonds are 0.10 Å shorter in all than when it is empty. By a fit across our cases, that alone raises RPBE+D3(0)'s value by about 0.1 eV, as the sheet isn't at its own lattice constant, so the spread here isn't that of the fully relaxed methods.", "r²SCAN+rVV10": 0.37, "HSE06+D3(BJ)": 0.39, "rev-vdW-DF2": 0.47, "RPBE+D3(0)": 0.59}, {"member": "Cl₂", "note": "There is no barrier to give, as the learned potential found no way on which the gas came through whole and left the sheet's atoms in their places. DFT didn't test that. The search met a minimum in which the gas has broken, 5.20 eV under the free gas in r²SCAN+rVV10, which includes any change in the sheet's own form. The barrier to that wasn't calculated. 1 of the proposed minima didn't relax in DFT, and could be lower."}, {"member": "Kr", "note": "At the top the sheet's bonds are 0.11 Å shorter in all than when it is empty. By a fit across our cases, that alone raises RPBE+D3(0)'s value by about 0.1 eV, as the sheet isn't at its own lattice constant, so the spread here isn't that of the fully relaxed methods.", "r²SCAN+rVV10": 0.46, "HSE06+D3(BJ)": 0.45, "rev-vdW-DF2": 0.47, "RPBE+D3(0)": 0.68}, {"member": "Xe", "note": "At the top the sheet's bonds are 0.08 Å shorter in all than when it is empty. By a fit across our cases, that alone raises RPBE+D3(0)'s value by about 0.1 eV, as the sheet isn't at its own lattice constant, so the spread here isn't that of the fully relaxed methods.", "r²SCAN+rVV10": 0.36, "HSE06+D3(BJ)": 0.32, "rev-vdW-DF2": 0.16, "RPBE+D3(0)": 0.48}], "agreement": {"margin": 0.05, "all methods": {"on_each_member's_sign": {"agree": 6, "disagree": 0}, "on_each_pair's_order": {"agree": 7, "disagree": 2, "too_close_to_tell": 6}}, "HSE06+D3(BJ) against r²SCAN+rVV10": {"on_each_member's_sign": {"agree": 6, "disagree": 0}, "on_each_pair's_order": {"agree": 10, "disagree": 0, "too_close_to_tell": 5}, "mean_difference": 0.0135, "mean_absolute_difference_as_percent_of_the_mean_size": 14.9, "mean_absolute_difference_in_changes_between_members_as_percent_of_their_mean_size": 36.8}, "rev-vdW-DF2 against r²SCAN+rVV10": {"on_each_member's_sign": {"agree": 6, "disagree": 0}, "on_each_pair's_order": {"agree": 8, "disagree": 0, "too_close_to_tell": 7}, "mean_difference": -0.0155, "mean_absolute_difference_as_percent_of_the_mean_size": 31.3, "mean_absolute_difference_in_changes_between_members_as_percent_of_their_mean_size": 77.2}, "RPBE+D3(0) against r²SCAN+rVV10": {"on_each_member's_sign": {"agree": 6, "disagree": 0}, "on_each_pair's_order": {"agree": 11, "disagree": 0, "too_close_to_tell": 4}, "mean_difference": 0.117, "mean_absolute_difference_as_percent_of_the_mean_size": 40.0, "mean_absolute_difference_in_changes_between_members_as_percent_of_their_mean_size": 59.7}}}, {"quantity": "the lowest unbonded minimum that was found at the opening before any hump of the way through, from above, over the free gas and the empty sheet (negative where it binds), in eV", "methods_and_checks": ["Plane-wave PAW DFT in VASP 6.6.1, on a neutral, free-standing sheet. r²SCAN+rVV10 (in TaS₂ and NbS₂, rev-vdW-DF2) relaxed the minima and paths, which the learned potential PET-MAD-S 1.6 proposed, and the other functionals are single points at its structures. Energies are static, with no zero-point terms. This kind missed four of its five marks against measurements, in r²SCAN+rVV10, one of them only for want of two rates. The barriers out of bilayer silica's cage for Ar, Kr and Xe are 1% under, 11% over and 22% over those that we infer from release temperatures on Ru (Zhong et al., Adv. Funct. Mater. 29, 1806583), so their rise from Ar to Xe is 57% too steep. Ten wells on graphene are 19% deeper in all than values scaled from graphite's, and neon's twice as deep. Three wells' heights are within 4%. Of twelve measured limits on rates through perfect sheets, ten are met, and for two we have no rate. We found no measured barrier for a known vacancy, boundary or hole, so those are unchecked. The search can miss a lower path or minimum. Eight random cases were searched again, harder and from another seed: seven gave the same within 2 meV, and one a top 16% higher. In cells 1.8 times as large, three cases on graphene and h-BN had tops and wells within 7%. The other functionals are at the main one's lattice constant, so part of their spread is strain. In graphene and h-BN, RPBE gains about 0.8 eV for each Å by which the sheet's bonds lengthen in all, which can be most of a low barrier, and rev-vdW-DF2 a third of that. On the chalcogenides that turns the relaxations' noise into up to 0.01 eV, or all of helium's well. "], "members": [{"member": "H₂", "r²SCAN+rVV10": -0.045, "HSE06+D3(BJ)": -0.056, "rev-vdW-DF2": -0.053, "RPBE+D3(0)": -0.064}, {"member": "He", "r²SCAN+rVV10": -0.01, "HSE06+D3(BJ)": -0.02, "rev-vdW-DF2": -0.018, "RPBE+D3(0)": -0.028}, {"member": "CH₄", "r²SCAN+rVV10": -0.143, "HSE06+D3(BJ)": -0.154, "rev-vdW-DF2": -0.125, "RPBE+D3(0)": -0.131}, {"member": "NH₃", "r²SCAN+rVV10": -0.215, "HSE06+D3(BJ)": -0.19, "rev-vdW-DF2": -0.193, "RPBE+D3(0)": -0.185}, {"member": "H₂O", "r²SCAN+rVV10": -0.263, "HSE06+D3(BJ)": -0.211, "rev-vdW-DF2": -0.257, "RPBE+D3(0)": -0.257}, {"member": "HF", "r²SCAN+rVV10": -0.24, "HSE06+D3(BJ)": -0.192, "rev-vdW-DF2": -0.238, "RPBE+D3(0)": -0.23}, {"member": "Ne", "r²SCAN+rVV10": -0.061, "HSE06+D3(BJ)": -0.042, "rev-vdW-DF2": -0.038, "RPBE+D3(0)": -0.045}, {"member": "CO", "r²SCAN+rVV10": -0.14, "HSE06+D3(BJ)": -0.153, "rev-vdW-DF2": -0.129, "RPBE+D3(0)": -0.128}, {"member": "N₂", "r²SCAN+rVV10": -0.117, "HSE06+D3(BJ)": -0.133, "rev-vdW-DF2": -0.11, "RPBE+D3(0)": -0.112}, {"member": "O₂", "r²SCAN+rVV10": -0.166, "HSE06+D3(BJ)": -0.095, "rev-vdW-DF2": -0.165, "RPBE+D3(0)": -0.121}, {"member": "H₂S", "r²SCAN+rVV10": -0.274, "HSE06+D3(BJ)": -0.289, "rev-vdW-DF2": -0.276, "RPBE+D3(0)": -0.268}, {"member": "HCl", "r²SCAN+rVV10": -0.255, "HSE06+D3(BJ)": -0.252, "rev-vdW-DF2": -0.249, "RPBE+D3(0)": -0.235}, {"member": "Ar", "r²SCAN+rVV10": -0.115, "HSE06+D3(BJ)": -0.12, "rev-vdW-DF2": -0.095, "RPBE+D3(0)": -0.085}, {"member": "Kr", "r²SCAN+rVV10": -0.148, "HSE06+D3(BJ)": -0.167, "rev-vdW-DF2": -0.127, "RPBE+D3(0)": -0.115}, {"member": "Xe", "r²SCAN+rVV10": -0.195, "HSE06+D3(BJ)": -0.242, "rev-vdW-DF2": -0.168, "RPBE+D3(0)": -0.153}], "agreement": {"margin": 0.02, "all methods": {"on_each_member's_sign": {"agree": 14, "disagree": 0, "too_close_to_tell": 1}, "on_each_pair's_order": {"agree": 80, "disagree": 9, "too_close_to_tell": 16}}, "HSE06+D3(BJ) against r²SCAN+rVV10": {"on_each_member's_sign": {"agree": 14, "disagree": 0, "too_close_to_tell": 1}, "on_each_pair's_order": {"agree": 84, "disagree": 6, "too_close_to_tell": 15}, "mean_difference": 0.00473, "mean_absolute_difference_as_percent_of_the_mean_size": 15.3, "mean_absolute_difference_in_changes_between_members_as_percent_of_their_mean_size": 36.8}, "rev-vdW-DF2 against r²SCAN+rVV10": {"on_each_member's_sign": {"agree": 14, "disagree": 0, "too_close_to_tell": 1}, "on_each_pair's_order": {"agree": 88, "disagree": 0, "too_close_to_tell": 17}, "mean_difference": 0.00973, "mean_absolute_difference_as_percent_of_the_mean_size": 7.6, "mean_absolute_difference_in_changes_between_members_as_percent_of_their_mean_size": 14.1}, "RPBE+D3(0) against r²SCAN+rVV10": {"on_each_member's_sign": {"agree": 14, "disagree": 0, "too_close_to_tell": 1}, "on_each_pair's_order": {"agree": 87, "disagree": 0, "too_close_to_tell": 18}, "mean_difference": 0.0153, "mean_absolute_difference_as_percent_of_the_mean_size": 12.7, "mean_absolute_difference_in_changes_between_members_as_percent_of_their_mean_size": 22.6}}}]}